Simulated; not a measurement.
{"formula": "KBr", "space_group": "Fm-3m", "property": "the gap and the moments in a hybrid functional", "method": {"name": "a hybrid functional, starting from the crystal as relaxed in r²SCAN+rVV10", "program": "dft", "settings": {"hybrid": "PBE0"}, "run_in": "PBE0", "as_run": ["The DFT code calculated the crystal as relaxed in r²SCAN+rVV10, with no atom moved, in PBE0, which has 25% exact exchange at every range, with the rest of exchange and correlation from PBE."], "in_general": "Bands and any moments are made self-consistent in the hybrid from the ground state's magnetic order, with atoms held and without spin–orbit coupling. The less a crystal screens, the more exact exchange it needs. In our tests against 125 nonmagnetic solids' measured gaps, HSE06 was mostly nearer where PBE0 gave under 5 eV, which averaged 0.5 too wide. PBE0 was nearer above. Beyond 6.5 eV both fell short. The DFT code gives the levels and the moments, and our own scripts find the band edges among them."}, "notes": ["The DFT code calculated the crystal as relaxed in r²SCAN+rVV10, with no atom moved, in PBE0, which has 25% exact exchange at every range, with the rest of exchange and correlation from PBE."], "values": {"band_gap_by_PBE0_in_eV": 6.4}, "structure": {"cell": {"a": 6.54}, "sites": [["K", "4a", 0, 0, 0], ["Br", "4b", 0.5, 0.5, 0.5]], "relaxed_in": "r²SCAN+rVV10", "starting_structure": "a measured one from the Crystallography Open Database"}, "notes_on_the_results": {"notes": ["Band gap (PBE0): 6.40 eV, direct, at Γ. r²SCAN+rVV10's own gap is 5.05 eV, and direct."]}, "run_times": {"this_calculation": ["PBE0 single point (2 atoms, 4×4×4 k-mesh): 9 s on 16 vCPUs (Intel Xeon)."]}}